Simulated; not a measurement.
{"formula": "Ca3V2O7", "space_group": "Cm", "property": "lattice thermal conductivity", "of": {"temperature_K": 300}, "method": {"name": "harmonic phonons by finite displacements in r²SCAN+U", "program": "Our DFT code for the forces and phonopy 4.13 for the interpolation, with our own scripts for the force constants and sums", "known_error": "In our tests of r²SCAN, 11 of 136 crystals with a measured structure had an imaginary mode, and in 7 crystals whose lowest mode was at 20i to 73i cm⁻¹, VASP's lay within 9 cm⁻¹ of it."}, "notes": ["Its magnetic state has less symmetry than its space group, as has any distortion that comes with it, which can split modes, and where it makes two kinds of one named point, the softer is listed.", "Wavevectors q are in the reciprocal axes of the conventional cell. After ≡ comes the shortest equivalent one.", "The remaining notes are on the crystal's structure and ground state.", "r²SCAN+U can choose the wrong magnetic order, or give one to a crystal that really has none.", "A U can give moments to a compound with one d electron that really has none, as it does the metal SrVO₃, and VO₂, whose ions really pair.", "With a U, an order of the d orbitals can distort a crystal far more than it really does."], "caution": "Some of these results are doubtful; see the notes after them.", "structure": {"cell": {"a": 5.411, "b": 18.912, "c": 5.417, "beta": 90.22}, "sites": [["Ca", "2a", 0, 0, 0], ["Ca", "2a", 0.4849, 0, 0.5], ["Ca", "4b", 0.0009, 0.1842, 0.9362], ["Ca", "4b", 0.4817, 0.1842, 0.437], ["V", "4b", 0.4898, 0.4004, 0.4639], ["V", "4b", 0.4927, 0.0995, 0.9646], ["O", "2a", 0.5592, 0, 0.9599], ["O", "2a", 0.9251, 0, 0.4533], ["O", "4b", 0.0533, 0.1968, 0.4838], ["O", "4b", 0.2111, 0.389, 0.6862], ["O", "4b", 0.2122, 0.0846, 0.7478], ["O", "4b", 0.272, 0.085, 0.2475], ["O", "4b", 0.2737, 0.3897, 0.186], ["O", "4b", 0.4317, 0.1967, 0.978]], "relaxed_in": "r²SCAN+U (U = 1 eV on V)", "starting_structure": "a calculated one from the Materials Project"}, "values": {"conductivity_W_per_m_K": null}, "ground_state": {"method": "r²SCAN+U", "program": "our DFT code", "energy_above_hull_meV_per_atom": 13, "magnetic_order": "antiferromagnetic"}, "notes_on_the_results": {"notes": ["No conductivity was calculated, since the Boltzmann equation needs every phonon to be real.", "There are imaginary modes at 8 of the 8 wavevectors that were calculated. The lowest calculated mode is 260i cm⁻¹ at the zone-boundary point q = (1, 0, 0) ≡ (0, 1, 0). It has 83% of its kinetic energy on O and 16% on V. O moves furthest. So the crystal, as calculated, would distort at 0 K.", "Its d or f orbitals are ordered, and how its modes split depends on which of their states the search found.", "The remaining notes are on the crystal's structure and ground state.", "The crystal's structure is within 0.1 Å of space group Cmc2_1.", "The crystal's relaxation began in space group Cmc2_1 with 24 atoms in the primitive cell, and didn't keep that symmetry."]}, "run_times": {"this_property": ["Our DFT code, r²SCAN+U single point, 649 runs (spin-polarised): from 2.2 min (48 atoms, 120 k-points) to 16 min (96 atoms, 60 k-points) on 16 vCPUs, summing to 76 h.", "Our DFT code, PBEsol+U single point, 4 runs (48 atoms, spin-polarised): from 22 s (18 k-points) to 3.3 min (96 k-points) on 16 vCPUs (AMD EPYC), summing to 6.7 min.", "Our DFT code, PBEsol+U search for the lowest filling of the orbitals (48 atoms, 6 k-points, spin-polarised, light settings): 11 min on 4 vCPUs (AMD EPYC).", "Our DFT code, PBEsol+U relaxation (48 atoms, 40 k-points, spin-polarised, 16 steps): 3.5 min on 16 vCPUs (AMD EPYC).", "Our DFT code, PBEsol+U single point with band energies, 2 runs (48 atoms, 75 k-points, spin-polarised): 2.3 min (bands at 29 k-points) and 5.8 min (bands at 180 k-points) on 16 vCPUs (AMD EPYC).", "Our DFT code, PBEsol+U DFPT permittivity and Born charges with their ground state (48 atoms, 75 k-points, further k-points of its own for the field's response, spin-polarised): 37 min on 16 vCPUs (AMD EPYC).", "phonopy, phonon spectrum and thermal properties from given force constants (24 atoms): 13 s on 4 vCPUs (AMD EPYC).", "phonopy, phonon density of states from given force constants (24 atoms): 5 s on 4 vCPUs (AMD EPYC).", "Together these used 1235 vCPU-hours."]}}